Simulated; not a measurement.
{"material": "ZrO2 with Al on 6.25% of the cation sites and H on 3.12% of the anion sites, stress-free", "wanted": "its permittivity, stiffness and piezoelectric constants", "series": ["ZrO2 with 2 Al on cation sites and 2 X on anion sites, in a cell of 32 formula units, stress-free: the element X changes", "Fluorite oxides with 2 Al on cation sites and 2 H on anion sites, in a cell of 32 formula units, stress-free: the host changes", "ZrO2 with n Al on cation sites and n H on anion sites, in a cell of 32 formula units, stress-free: the number n changes", "ZrO2 with 2 X on cation sites and 2 H on anion sites, in a cell of 32 formula units, stress-free: the element X changes"], "method": "Plane-wave PAW DFT in our DFT code, at 0 K, in a neutral periodic cell of 32 formula units, Zr30Al2O62H2, with a smooth cutoff centred at 570 eV (510 in HSE06). Structures were searched with the learned potential PET-MAD, and relaxed on the forces of r²SCAN+rVV10. The cations are in one fixed quasi-random arrangement. Vacancies and guest anions are on the lowest sites that a search of each stress-free phase found. The search for the tetragonal phase leans against forms in which Hf and Zr lose their eighth bond, so such a form can lie lower. The cell's edges are relaxed and its angles held, but for the monoclinic one. Values in r²SCAN, PBEsol, LDA and HSE06 are each relaxed again in that functional, on its own lattice. Gaps are between the last filled and the first empty level on four k-points that include Γ, after a search for lower electronic states. Optical permittivities and Born charges are by perturbation theory, on k-points that our DFT code refines. The ions' harmonic response, the stiffness and the Berry phases are by finite differences on the k-point (¼, ¼, ¼), and in HSE06 on those four points.", "definitions": "Permittivities are relative and at fixed strain, stiffnesses are at fixed field, and piezoelectric constants are the proper ones. All are those of one domain, with no part from moving walls, hopping defects or a change of phase. Axes 1, 2 and 3 are x, y and z, which lie along or near each cell's a, b and c. In the polar phase a is the long axis, and c points along the polarisation as counted from the fluorite structure. The tetragonal phase has a cell like the fluorite's, and its fourfold axis is that of its largest shift, which is usually a. d33f is along c, with the plane across it clamped. A mean is a third of the trace. The effective polar frequency is that at which one vibration with all the Born charges' strength would give the ions' part of the permittivity. The shifts are means along axis 3, for a field or a strain along it, and linearity is tested only there. Coordinations are Hoppe's effective ones.", "known_errors": ["Mean errors of r²SCAN+rVV10 against measurements at room temperature, with marks that were set beforehand: monoclinic and polar fluorites' static permittivity, 17% on 4 values (mark 25%); bulk yttria-stabilised zirconia's static permittivity, 21% on 4 values (mark 20%) and 44% on 1 change with doping, which misses; doped tetragonal and cubic films' static permittivity, 41% on 6 values (mark 25%), which misses; yttria-stabilised zirconia's optical permittivity, 9% on 1 value (mark 10%).", "For HfO2 and its alloys alone, the sizes were off by these amounts: static permittivity −31 to +145% (8 values).", "For ZrO2 and its alloys alone, the sizes were off by these amounts: static permittivity −11 to +27% (6 values); optical permittivity +9% (1 value).", "Laboratories differ by up to about half on these permittivities. Stiffnesses, piezoelectric constants, strained films and uncompensated vacancies weren't checked against measurements.", "Against denser k-meshes, in one or two doped cells, the semilocal permittivities, stiffnesses and e33 moved by 0.2% at most, and the shears' e by under 2%, but the one k-point splits tetragonal HfO2's two equal principal values by up to 6%.", "In 16 polar cells VASP, along our DFT code's patterns of shifts, differed on average by 2.9% in the ions' part of ε33, 3.7% in e33 and 0.6% in C33.", "In 3 doped hafnias, the standard deviation between two or three quasi-random arrangements was 0 to 2% in the monoclinic phase's mean static permittivity, 1 to 5% in the polar one's, 18 to 39% in the tetragonal one's and 7 to 43% in e33.", "In 5 doped zirconias, the standard deviation between two or three quasi-random arrangements was 0 to 1% in the monoclinic phase's mean static permittivity, 1 to 10% in the polar one's, 2 to 7% in the tetragonal one's and 3 to 32% in e33."], "doubts": ["Some of these results are doubtful; see the notes after them."], "phases": {"polar orthorhombic (Pca2₁)": {"mean_static_permittivity": {"r²SCAN+rVV10": 25.1, "r²SCAN": 25.8, "PBEsol": 26.3, "LDA": 24.8, "HSE06": 24.8}, "static_permittivity_11_22_33": {"r²SCAN+rVV10": [20.6, 26.7, 28.0], "r²SCAN": [21.1, 27.7, 28.6], "PBEsol": [21.8, 28.4, 28.8], "LDA": [20.5, 26.6, 27.4], "HSE06": [20.4, 26.6, 27.4]}, "mean_optical_permittivity": {"r²SCAN+rVV10": 5.0, "r²SCAN": 4.97, "PBEsol": 5.45, "LDA": 5.44, "HSE06": 4.64}, "e33_C_per_m2": {"r²SCAN+rVV10": -1.99, "r²SCAN": -1.79, "PBEsol": -1.93, "LDA": -2.2, "HSE06": -1.7}, "e31_C_per_m2": {"r²SCAN+rVV10": -1.72, "r²SCAN": -1.85, "PBEsol": -1.64, "LDA": -1.44, "HSE06": -1.9}, "e32_C_per_m2": {"r²SCAN+rVV10": -1.92, "r²SCAN": -1.82, "PBEsol": -1.87, "LDA": -1.94, "HSE06": -1.72}, "e15_C_per_m2": {"r²SCAN+rVV10": -0.25, "r²SCAN": -0.29, "PBEsol": -0.26, "LDA": -0.21, "HSE06": -0.31}, "e24_C_per_m2": {"r²SCAN+rVV10": 0.76, "r²SCAN": 0.77, "PBEsol": 0.8, "LDA": 0.82, "HSE06": 0.68}, "d33_pm_per_V": {"r²SCAN+rVV10": -3.8, "r²SCAN": -3.1, "PBEsol": -3.8, "LDA": -4.9, "HSE06": -2.7}, "d31_pm_per_V": {"r²SCAN+rVV10": -2.6, "r²SCAN": -3.7, "PBEsol": -2.4, "LDA": -1.0, "HSE06": -4.1}, "d32_pm_per_V": {"r²SCAN+rVV10": -2.9, "r²SCAN": -2.6, "PBEsol": -3.0, "LDA": -3.2, "HSE06": -2.1}, "d15_pm_per_V": {"r²SCAN+rVV10": -3.4, "r²SCAN": -4.2, "PBEsol": -3.8, "LDA": -2.7, "HSE06": -4.7}, "d24_pm_per_V": {"r²SCAN+rVV10": 8.8, "r²SCAN": 9.1, "PBEsol": 9.9, "LDA": 9.5, "HSE06": 7.8}, "d33f_pm_per_V": {"r²SCAN+rVV10": -5.6, "r²SCAN": -4.95, "PBEsol": -5.66, "LDA": -6.37, "HSE06": -4.52}, "C11_C22_C33_GPa": {"r²SCAN+rVV10": [347, 371, 355], "r²SCAN": [328, 372, 360], "PBEsol": [337, 357, 342], "LDA": [369, 372, 348], "HSE06": [327, 386, 374]}, "C23_C13_C12_GPa": {"r²SCAN+rVV10": [123, 105, 137], "r²SCAN": [124, 98, 129], "PBEsol": [120, 106, 135], "LDA": [125, 120, 151], "HSE06": [127, 95, 128]}, "C44_C55_C66_GPa": {"r²SCAN+rVV10": [86, 74, 113], "r²SCAN": [84, 67, 106], "PBEsol": [80, 70, 108], "LDA": [85, 78, 118], "HSE06": [87, 66, 107]}, "Hill_bulk_and_shear_moduli_GPa": {"r²SCAN+rVV10": [200, 100], "r²SCAN": [195, 96], "PBEsol": [195, 94], "LDA": [208, 101], "HSE06": [197, 98]}, "gap_eV": {"r²SCAN+rVV10": 4.17, "r²SCAN": 4.18, "PBEsol": 3.67, "LDA": 3.69, "HSE06": 5.32}, "lattice_constants_A": {"r²SCAN+rVV10": [5.268, 5.033, 5.044], "r²SCAN": [5.285, 5.044, 5.059], "PBEsol": [5.253, 5.024, 5.033], "LDA": [5.207, 4.99, 4.993], "HSE06": [5.267, 5.029, 5.045]}, "what_explains_them_in_r²SCAN+rVV10": {"volume_per_cation_site_A3": 33.43, "density_g_per_cm3": 5.874, "by_element": {"Al": {"coordination": 5.7, "bond_A": 1.942, "bader_charge_e": 2.6, "mean_born_charge_e": 3.47, "shift_against_O_pm_per_MV_per_cm": 0.57, "shift_against_O_pm_per_percent_of_strain": -0.47}, "Zr": {"coordination": 6.6, "bond_A": 2.134, "bader_charge_e": 2.68, "mean_born_charge_e": 5.31, "shift_against_O_pm_per_MV_per_cm": 0.98, "shift_against_O_pm_per_percent_of_strain": -1.4}, "O": {"coordination": 3.3, "bond_A": 2.121, "bader_charge_e": -1.36, "mean_born_charge_e": -2.65}, "H": {"coordination": 2.9, "bond_A": 2.048, "bader_charge_e": -0.6, "mean_born_charge_e": -0.89, "shift_against_O_pm_per_MV_per_cm": 0.19, "shift_against_O_pm_per_percent_of_strain": -0.39}}, "largest_shear_stress_that_the_held_shape_leaves_GPa": 1.2, "anions'_mean_polar_shift_A": 0.258, "vacancies'_and_guest_anions'_sites": [{"what": "H", "bonded_sites": ["Al", "Zr", "Zr", "Zr"], "nearest_dopant_A": 2.2}, {"what": "H", "bonded_sites": ["Al", "Zr", "Zr", "Zr"], "nearest_dopant_A": 2.2}], "effective_polar_frequency_per_cm": 309, "ions'_part_of_the_permittivity_33": {"linear": 23.0, "between fields of ±1 MV/cm": 23.0}, "with_the_ions_clamped": {"e33_C_per_m2": 0.61, "C33_GPa": 417}, "ions'_part_of_e33_C_per_m2": {"linear": -2.59, "between strains of ±0.5%": -2.6}}}, "tetragonal (P4₂/nmc)": {"mean_static_permittivity": {"r²SCAN+rVV10": 40.4, "r²SCAN": 45.5, "PBEsol": 43.0, "LDA": 36.0, "HSE06": 35.5}, "static_permittivity's_principal_values": {"r²SCAN+rVV10": [18.2, 41.3, 61.6], "r²SCAN": [18.0, 39.6, 78.7], "PBEsol": [19.5, 43.2, 66.2], "LDA": [20.6, 38.8, 48.6], "HSE06": [18.2, 29.6, 58.5]}, "mean_optical_permittivity": {"r²SCAN+rVV10": 5.01, "r²SCAN": 4.97, "PBEsol": 5.47, "LDA": 5.5, "HSE06": 4.62}, "Hill_bulk_and_shear_moduli_GPa": {"r²SCAN+rVV10": [170, 64]}, "gap_eV": {"r²SCAN+rVV10": 4.54, "r²SCAN": 4.55, "PBEsol": 3.94, "LDA": 3.86, "HSE06": 5.55}, "lattice_constants_A": {"r²SCAN+rVV10": [5.201, 5.06, 5.06], "r²SCAN": [5.231, 5.073, 5.074], "PBEsol": [5.179, 5.05, 5.049], "LDA": [5.105, 5.01, 5.012], "HSE06": [5.22, 5.064, 5.066]}, "share_of_Hf_and_Zr_with_eight_bonds_of_those_that_vacancies_allow": {"r²SCAN+rVV10": 0.87, "r²SCAN": 0.8, "PBEsol": 0.87, "LDA": 0.93, "HSE06": 0.6}, "what_explains_them_in_r²SCAN+rVV10": {"volume_per_cation_site_A3": 33.3, "density_g_per_cm3": 5.898, "by_element": {"Al": {"coordination": 4.0, "bond_A": 1.819, "bader_charge_e": 2.59, "mean_born_charge_e": 3.28, "shift_against_O_pm_per_MV_per_cm": 0.85}, "Zr": {"coordination": 6.5, "bond_A": 2.141, "bader_charge_e": 2.69, "mean_born_charge_e": 5.36, "shift_against_O_pm_per_MV_per_cm": 2.01}, "O": {"coordination": 3.1, "bond_A": 2.113, "bader_charge_e": -1.36, "mean_born_charge_e": -2.67}, "H": {"coordination": 3.0, "bond_A": 2.137, "bader_charge_e": -0.61, "mean_born_charge_e": -0.99, "shift_against_O_pm_per_MV_per_cm": 0.11}}, "largest_shear_stress_that_the_held_shape_leaves_GPa": 1.4, "anions'_mean_tetragonal_shift_along_a_b_c_A": [0.3, 0.0, 0.05], "vacancies'_and_guest_anions'_sites": [{"what": "H", "bonded_sites": ["Al", "Zr", "Zr", "Zr"], "nearest_dopant_A": 2.4}, {"what": "H", "bonded_sites": ["Al", "Zr", "Zr", "Zr"], "nearest_dopant_A": 2.4}], "effective_polar_frequency_per_cm": 234, "ions'_part_of_the_permittivity_33": {"linear": 47.4, "between fields of ±1 MV/cm": 47.3}}}, "monoclinic (P2₁/c)": {"mean_static_permittivity": {"r²SCAN+rVV10": 19.1, "r²SCAN": 19.4, "PBEsol": 19.9, "LDA": 18.9, "HSE06": 18.8}, "static_permittivity's_principal_values": {"r²SCAN+rVV10": [15.9, 19.7, 21.6], "r²SCAN": [16.3, 20.0, 22.0], "PBEsol": [16.6, 20.5, 22.7], "LDA": [15.7, 19.4, 21.5], "HSE06": [16.0, 19.2, 21.1]}, "mean_optical_permittivity": {"r²SCAN+rVV10": 4.8, "r²SCAN": 4.77, "PBEsol": 5.23, "LDA": 5.22, "HSE06": 4.46}, "Hill_bulk_and_shear_moduli_GPa": {"r²SCAN+rVV10": [186, 87]}, "gap_eV": {"r²SCAN+rVV10": 3.96, "r²SCAN": 3.99, "PBEsol": 3.39, "LDA": 3.33, "HSE06": 4.99}, "lattice_constants_A": {"r²SCAN+rVV10": [5.29, 5.137, 5.181], "r²SCAN": [5.318, 5.157, 5.18], "PBEsol": [5.283, 5.13, 5.17], "LDA": [5.23, 5.088, 5.14], "HSE06": [5.305, 5.15, 5.158]}, "what_explains_them_in_r²SCAN+rVV10": {"angles_deg": [90.0, 90.0, 99.6], "volume_per_cation_site_A3": 34.71, "density_g_per_cm3": 5.658, "by_element": {"Al": {"coordination": 5.3, "bond_A": 1.935, "bader_charge_e": 2.59, "mean_born_charge_e": 3.4, "shift_against_O_pm_per_MV_per_cm": 0.66}, "Zr": {"coordination": 6.7, "bond_A": 2.134, "bader_charge_e": 2.67, "mean_born_charge_e": 5.24, "shift_against_O_pm_per_MV_per_cm": 0.56}, "O": {"coordination": 3.4, "bond_A": 2.123, "bader_charge_e": -1.36, "mean_born_charge_e": -2.62}, "H": {"coordination": 2.2, "bond_A": 2.063, "bader_charge_e": -0.6, "mean_born_charge_e": -0.88, "shift_against_O_pm_per_MV_per_cm": -0.06}}, "largest_shear_stress_that_the_held_shape_leaves_GPa": 1.0, "vacancies'_and_guest_anions'_sites": [{"what": "H", "bonded_sites": ["Al", "Zr", "Zr"], "nearest_dopant_A": 2.1}, {"what": "H", "bonded_sites": ["Al", "Zr", "Zr"], "nearest_dopant_A": 2.0}], "effective_polar_frequency_per_cm": 359, "ions'_part_of_the_permittivity_33": {"linear": 15.0, "between fields of ±1 MV/cm": 15.0}}}}, "changes": {"from": "ZrO2, stress-free", "the polar phase's mean static permittivity": {"r²SCAN+rVV10": 0.1, "r²SCAN": 0.0, "PBEsol": -0.1, "LDA": 0.3, "HSE06": 0.0, "methods_agree_on_the_sign": "too close to tell"}, "the polar phase's e33, in C/m²": {"r²SCAN+rVV10": -0.33, "r²SCAN": -0.31, "PBEsol": -0.37, "LDA": -0.42, "HSE06": -0.29, "methods_agree_on_the_sign": "yes"}, "the polar phase's d33 with its plane clamped, in pm/V": {"r²SCAN+rVV10": -1.17, "r²SCAN": -1.05, "PBEsol": -1.37, "LDA": -1.61, "HSE06": -0.96, "methods_agree_on_the_sign": "yes"}, "the tetragonal phase's mean static permittivity": {"r²SCAN+rVV10": -8.3, "r²SCAN": -11.3, "PBEsol": -8.5, "LDA": -4.2, "HSE06": -16.8, "methods_agree_on_the_sign": "yes"}, "the monoclinic phase's mean static permittivity": {"r²SCAN+rVV10": -0.7, "r²SCAN": -0.7, "PBEsol": -0.7, "LDA": -0.6, "HSE06": -0.4, "methods_agree_on_the_sign": "yes"}}, "r²SCAN+rVV10_structure_of_the_polar_phase": {"cell_A": [[10.536, 0.0, 0.0], [0.0, 10.066, 0.0], [0.0, 0.0, 10.088]], "fractional_positions": {"Al": "0.9679 0.0063 0.9900; 0.7819 0.5044 0.7337", "Zr": "0.9838 0.9915 0.5005; 0.0144 0.7680 0.7615; 0.0155 0.7582 0.2471; 0.9773 0.4949 0.9951; 0.9876 0.4962 0.5012; 0.0107 0.2570 0.7456; 0.0152 0.2540 0.2465; 0.7642 0.9943 0.7532; 0.7723 0.9940 0.2433; 0.7337 0.7456 0.9851; 0.7367 0.7594 0.5004; 0.7679 0.4902 0.2541; 0.7351 0.2587 0.9976; 0.7366 0.2663 0.5101; 0.4892 0.9872 0.0007; 0.4868 0.9899 0.5024; 0.5148 0.7507 0.7476; 0.5201 0.7559 0.2512; 0.4782 0.4880 0.0049; 0.4862 0.4924 0.5043; 0.5097 0.2572 0.7503; 0.5196 0.2570 0.2540; 0.2644 0.9907 0.7566; 0.2703 0.9923 0.2529; 0.2377 0.7570 0.0020; 0.2338 0.7589 0.5029; 0.2615 0.4907 0.7521; 0.2638 0.4869 0.2525; 0.2272 0.2488 0.0011; 0.2357 0.2577 0.5010", "O": "0.8637 0.8655 0.8811; 0.8836 0.8595 0.6287; 0.8663 0.8553 0.3733; 0.9229 0.8868 0.1256; 0.9274 0.5996 0.8190; 0.8154 0.5922 0.5731; 0.9336 0.5914 0.3232; 0.8231 0.6019 0.0840; 0.8345 0.3832 0.8716; 0.8855 0.3665 0.6291; 0.8673 0.3561 0.3770; 0.8845 0.3565 0.1214; 0.9299 0.0990 0.8320; 0.8204 0.0977 0.5792; 0.9327 0.0940 0.3284; 0.8183 0.0936 0.0650; 0.6139 0.8862 0.8696; 0.6352 0.8965 0.6238; 0.6172 0.8961 0.3718; 0.6464 0.8851 0.1194; 0.6828 0.6386 0.8160; 0.5640 0.6651 0.5645; 0.6842 0.6575 0.3223; 0.5645 0.6568 0.0666; 0.6410 0.4019 0.6491; 0.6187 0.3953 0.3818; 0.6338 0.3969 0.1209; 0.6782 0.1628 0.8209; 0.5663 0.1658 0.5682; 0.6874 0.1614 0.3206; 0.5671 0.1551 0.0744; 0.3660 0.8514 0.8754; 0.3837 0.8557 0.6271; 0.3681 0.8551 0.3769; 0.3885 0.8537 0.1260; 0.4337 0.5826 0.8206; 0.3172 0.5918 0.5731; 0.4346 0.5871 0.3190; 0.3145 0.5850 0.0700; 0.3599 0.3533 0.8765; 0.3834 0.3577 0.6261; 0.3684 0.3550 0.3778; 0.3825 0.3490 0.1274; 0.4346 0.0866 0.8214; 0.3180 0.0899 0.5724; 0.4339 0.0894 0.3206; 0.3149 0.0804 0.0669; 0.1092 0.9028 0.8998; 0.1330 0.8975 0.6311; 0.1175 0.8976 0.3705; 0.1828 0.6635 0.8211; 0.0661 0.6648 0.5739; 0.1842 0.6576 0.3231; 0.0687 0.6614 0.0688; 0.1045 0.3913 0.8728; 0.1357 0.3955 0.6231; 0.1159 0.3923 0.3734; 0.1326 0.3889 0.1218; 0.1834 0.1625 0.8150; 0.0664 0.1608 0.5698; 0.1864 0.1608 0.3185; 0.0658 0.1392 0.0718", "H": "0.5903 0.3677 0.8914; 0.1595 0.8663 0.1433"}}, "notes_on_the_results": {"doubts": ["In HSE06 the tetragonal cell has distorted with the cell's own period, and only 60% of the Hf and Zr that could have eight bonds keep them. That can halve its permittivity. The other methods are in a less distorted form."]}, "run_times": ["one phase's search with PET-MAD, and its r²SCAN+rVV10 relaxations in our DFT code, 6 runs (96 atoms): 707 to 2,812 s each on 8 vCPUs (AMD EPYC, Intel Xeon).", "r²SCAN+rVV10 relaxations and responses to fields and strains, for 3 phases, in our DFT code (96 atoms): 3,813 s on 16 vCPUs (Intel Xeon).", "the phases relaxed again in r²SCAN, in our DFT code, with steps from PET-MAD (96 atoms): 182 s on 8 vCPUs (AMD EPYC).", "r²SCAN relaxations and responses to fields and strains, for 3 phases, in our DFT code (96 atoms): 2,269 s on 16 vCPUs (Intel Xeon).", "the phases relaxed again in PBEsol, in our DFT code, with steps from PET-MAD (96 atoms): 247 s on 8 vCPUs (Intel Xeon).", "PBEsol relaxations and responses to fields and strains, for 3 phases, in our DFT code (96 atoms): 1,678 s on 16 vCPUs (Intel Xeon).", "the phases relaxed again in LDA, in our DFT code, with steps from PET-MAD (96 atoms): 287 s on 8 vCPUs (Intel Xeon).", "LDA relaxations and responses to fields and strains, for 3 phases, in our DFT code (96 atoms): 1,343 s on 16 vCPUs (Intel Xeon).", "HSE06 relaxations and responses to fields and strains, for 3 phases, in our DFT code (96 atoms): 329 s on one H100."]}